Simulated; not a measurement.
{"film": "amorphous Ta₂O₅", "guest": "Zr", "method": "Plane-wave PAW DFT in our DFT code, at Γ, in fixed periodic cells with one added atom of the guest. Many starts were proposed by a learned potential, and r²SCAN found every structure here, with a cutoff of 330 eV, coarse grids and a held total spin. Energies are single points at those structures, with a free spin and the program's search for lower electronic states, in r²SCAN, r²SCAN+rVV10 and PBEsol at 570 eV, and in HSE06 and DD-PBE0 at 510 eV. (The cutoffs are smooth, and the program's warnings quote their upper ends, 10% higher.) Another method may prefer another site, spin or path than r²SCAN's. DD-PBE0 is PBE0 with 1/ε∞ of exact exchange, here 0.23. A full shell with a wide gap was tested for a magnetic state only in r²SCAN. There is no spin–orbit coupling, and no thermal or zero-point term. A cell's highest filled and lowest empty Kohn–Sham levels are given where they lie at the guest, shifted for its images, which can put them outside the gap.", "cells": "The film is modelled by 6 periodic cells, with no surface, which were chosen from 8 for a low energy and a wide gap. First the learned potential PET-MAD-S 1.6 quenched them from the melt at a median rate of about 70 K/ps, with springs to keep hot anions from pairing. r²SCAN, in an earlier build of our DFT code, then aged each by keeping whichever of over 100 local disturbances lowered it, and r²SCAN+rVV10 relaxed it to zero stress. This record uses 3 of them.", "check_against_measurements": "We found no measured energy of solution or charge level to check these against. Ten ions' bonds in silica, two silicate glasses and As₂Se₃ were a mean of 3.7% from those in X-ray absorption, and mostly too long, which missed our mark of 3%. The measured ions have compensating charges nearby, which these lack, and six are in a glass of another composition.", "known_errors": "Cells scatter by a median 0.14 eV, and in 10 trials another seed's first search moved the stablest energy by a mean of 0.15 eV (each about 6% of a typical one), and at worst by 0.65 eV. In cells four times as large, 9 energies at charge +1 moved by a mean of 0.02 eV (about 1%), 16 at +2 by 0.10 eV (2%), and 10 at higher charges by 0.25 eV (5%), and at worst by 0.53 eV. About a tenth of charged sites have a potential that is centred away from the guest, and can be further off. VASP's r²SCAN, at the same structures, differed from 21 energies of solution by a mean of 0.04 eV (1.5%). A search twice as hard found a site over 0.1 eV lower for 16 of 81 charges, and ended that much higher for 3. Real films have rarer and deeper sites, and other defects, than a few small cells do, and their density may differ.", "film_alone": {"atoms_in_a_cell": {"O": 75, "Ta": 30}, "density_g_per_cm3": 7.82, "r²SCAN_permittivity_at_Γ_as_a_median_of_three_cells": {"static": 22.33, "optical": 4.35}, "gap_at_Γ_eV": {"r²SCAN": 3.74, "r²SCAN+rVV10": 3.73, "PBEsol": 3.27, "HSE06": 4.81, "DD-PBE0": 5.39}}, "definitions": "An energy of solution is that of moving one atom from its own crystal (hcp Zr, relaxed in each semilocal method on a dense mesh), or from the vacuum, to the lowest site found in a cell. Any electrons go to or from the middle of that method's gap. A real contact sets another Fermi level, and each eV higher adds the charge × 1 eV, so a negative energy needn't mean that the metal dissolves. A charge is the whole cell's, and needn't be the guest's oxidation state. Its images are corrected by Kumagai and Oba's scheme. Charges from 0 to +4 were tried. A learned potential relaxed over 100 starts in a cell, in its voids and its bonds, and at each charge r²SCAN relaxed the lowest few and some others. In cell 1 r²SCAN also started from low sites found there for Sn, Mn and Cr. In cell 2 r²SCAN also started from low sites found there for Hf, Sn and Ru. In cell 3 r²SCAN also started from low sites found there for Ti, Mo and W. The guest replaces no atom, so a slow reaction with the film could end lower. A charge has values only if r²SCAN leaves no loose electron, hole or spin in the film in at least half of the cells, though the film's own bonds may take up or give a pair of electrons. A level under 0 or over the gap lies in a band. Two of the film's atoms count as bonded up to 0.33 Å over their covalent radii's sum, unless both are Si, Ge, B or P and they share two or more N, O or C neighbours. A bond is listed as broken or made only if their distance also changes by over 0.5 Å, and a metal's contacts with metals, Si or Ge aren't listed.", "stablest_charge_at_mid-gap": {"r²SCAN": "+4", "r²SCAN+rVV10": "+4", "PBEsol": "+4", "HSE06": "+4", "DD-PBE0": "+4"}, "its_mean_energy_of_solution_eV": {"from_its_crystal": {"r²SCAN": -7.58, "r²SCAN+rVV10": -7.75, "PBEsol": -7.01}, "from_the_free_atom": {"r²SCAN": -13.25, "r²SCAN+rVV10": -13.71, "PBEsol": -13.8, "HSE06": -14.01, "DD-PBE0": -13.96}}, "references'_moments_μB": {"the_free_atom": 4.0}, "methods_agree_on": {"the_sign_from_its_crystal": true, "the_sign_from_the_free_atom": true}, "by_charge": {"+4": {"mean_from_its_crystal_eV": {"r²SCAN": -7.58, "r²SCAN+rVV10": -7.75, "PBEsol": -7.01}, "mean_from_the_free_atom_eV": {"r²SCAN": -13.25, "r²SCAN+rVV10": -13.71, "PBEsol": -13.8, "HSE06": -14.01, "DD-PBE0": -13.96}, "r²SCAN_lowest_sites": {"cell 1": {"from_its_crystal_eV": -7.49, "charge_correction_in_that_eV": 1.07, "film's_bonds_changed": {"broken": {"Ta–O": 3}, "made": {"Ta–O": 3}}, "neighbours_Å": "O 2.06, O 2.08, O 2.13, O 2.14, O 2.21, O 2.21, O 2.47", "guest's_Bader_charge_e": 2.72, "cell's_moment_μB": 0, "atoms_within_3.6_Å_of_the_guest_xyz": "O 0.49 1.42 1.41; O -1.21 -1.40 -0.94; O 1.21 1.52 -0.89; O 1.03 -1.87 0.18; O -0.81 -0.55 1.98; O -1.34 1.68 -0.50; O 1.06 -0.65 -2.14; Ta 0.52 -2.39 -1.78; Ta 0.33 3.08 0.19; Ta 0.43 0.70 3.20; Ta 1.99 1.16 -2.65"}, "cell 2": {"from_its_crystal_eV": -7.3, "charge_correction_in_that_eV": 1.18, "film's_bonds_changed": {"broken": {"Ta–O": 12}, "made": {"Ta–O": 11}}, "neighbours_Å": "O 1.93, O 2.06, O 2.18, O 2.19, O 2.26, O 2.32, O 2.52", "guest's_Bader_charge_e": 2.7, "cell's_moment_μB": 0, "atoms_within_3.6_Å_of_the_guest_xyz": "O 0.41 -0.86 -1.68; O 1.89 0.48 0.67; O 0.40 2.05 -0.64; O -1.85 -0.86 0.80; O -1.84 0.91 -0.93; O 0.41 -2.11 0.89; O -1.14 1.40 1.76; Ta 2.35 2.20 0.08; Ta -1.36 2.95 -0.98; Ta -3.39 -0.22 -0.60; O 1.20 2.79 1.72; Ta -1.78 -2.92 1.04"}, "cell 3": {"from_its_crystal_eV": -7.95, "charge_correction_in_that_eV": 0.81, "film's_bonds_changed": {"broken": {"Ta–O": 3}, "made": {"Ta–O": 4}}, "neighbours_Å": "O 1.99, O 2.01, O 2.05, O 2.07, O 2.29, O 2.41", "guest's_Bader_charge_e": 2.72, "cell's_moment_μB": 0, "atoms_within_3.6_Å_of_the_guest_xyz": "O 0.04 -0.17 -1.98; O -1.74 -0.20 1.00; O 1.55 0.70 1.15; O -0.57 1.96 -0.36; O -0.21 -2.26 0.24; O 2.06 -1.19 -0.39; Ta 3.25 0.28 0.12; O -2.51 -1.94 -1.06; Ta 1.67 -3.10 0.10"}}}}, "charges_with_no_value": {"0": "In r²SCAN an electron lies in the film, away from the guest, in most or all of the cells.", "+1": "In r²SCAN an electron lies in the film, away from the guest, in most or all of the cells.", "+2": "In r²SCAN an electron lies in the film, away from the guest, in most or all of the cells.", "+3": "In r²SCAN an electron lies in the film, away from the guest, in most or all of the cells."}, "run_times": ["the guest's starting places, by geometry alone, 3 runs: 5 to 8 s each on 4 vCPUs (AMD EPYC 9755).", "relaxations with a learned potential, and not DFT, 30 runs (106 atoms): 4 to 20 s each on one shared H100.", "relaxations at each charge, in r²SCAN at the searches' cutoff, in our DFT code, 3 runs (106 atoms): 65 to 163 s each on one H100.", "relaxations at each charge, in r²SCAN at the searches' cutoff, in our DFT code, 5 runs (106 atoms): 2 to 373 s each on 4 vCPUs (AMD EPYC 9755).", "single points in r²SCAN, then r²SCAN+rVV10, then PBEsol, with the search for lower states, in our DFT code, 6 runs (105 to 106 atoms): 105 to 266 s each on 8 vCPUs (AMD EPYC, AMD EPYC 9755).", "single points in HSE06, then DD-PBE0, with the search for lower states, in our DFT code, 3 runs (105 atoms): 15 to 18 s each on one H200.", "relaxations of the film with the guest taken out, in r²SCAN at the searches' cutoff, in our DFT code, 5 runs (105 atoms): 67 to 488 s each on 4 vCPUs (AMD EPYC 9755).", "single points in r²SCAN, with the search for lower states, in our DFT code, 5 runs (105 atoms): 101 to 307 s each on 8 vCPUs (AMD EPYC 9755).", "single points in HSE06, then DD-PBE0, with the search for lower states, in our DFT code, 3 runs (106 atoms): 17 to 19 s each on one H100.", "the free atom in r²SCAN, in our DFT code (1 atoms): 1,480 s on 8 vCPUs (AMD EPYC 9755).", "the free atom in r²SCAN+rVV10, in our DFT code (1 atoms): 1,393 s on 8 vCPUs (AMD EPYC 9755).", "the free atom in PBEsol, in our DFT code (1 atoms): 1,204 s on 8 vCPUs (AMD EPYC 9755).", "the free atom in HSE06, in our DFT code (1 atoms): 2,988 s on 8 vCPUs (AMD EPYC 9755).", "the free atom in DD-PBE0, in our DFT code (1 atoms): 1,494 s on 8 vCPUs (AMD EPYC 9755).", "the guest's own crystal, relaxed in r²SCAN, in our DFT code (2 atoms): 22 s on 8 vCPUs (AMD EPYC 9755).", "the guest's own crystal, relaxed in r²SCAN+rVV10, in our DFT code (2 atoms): 23 s on 8 vCPUs (AMD EPYC 9755).", "the guest's own crystal, relaxed in PBEsol, in our DFT code (2 atoms): 19 s on 8 vCPUs (AMD EPYC 9755)."]}